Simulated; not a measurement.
{"formula": "BiHfSbO6", "space_group": "P-31c", "property": "Bader charges", "method": {"name": "r²SCAN, with Bader's analysis of the density", "program": "our DFT code", "known_error": "In our tests on over 100 crystals, our DFT code's and VASP's mean charges of an element differed by 0.01 e in the median, and by about 0.3 e at most, in perchlorates, where our DFT code's match a calculation with all the electrons."}, "notes": ["A Bader charge is not an oxidation state: in a salt it's usually smaller, and in an alloy it also counts how the atoms share the space.", "Our own script averages the atoms' charges, and gives any maximum of the density on a bond between two like atoms of a non-metal or metalloid to those atoms.", "The values leave out spin–orbit coupling.", "The remaining notes are on the crystal's structure and ground state.", "With spin–orbit coupling a gap in r²SCAN is usually too narrow, so it needn't be nearer the real one than the gap without."], "values": {"mean_charges_e": {"Bi": 2.1, "Hf": 2.71, "Sb": 3.05, "O": -1.31}, "mean_basin_volumes_Å3": {"Bi": 18.2, "Hf": 10.1, "Sb": 9.0, "O": 14.5}}, "structure": {"cell": {"a": 5.406, "c": 9.839}, "sites": [["Bi", "2b", 0, 0, 0], ["Hf", "2c", "1/3", "2/3", 0.25], ["Sb", "2d", "2/3", "1/3", 0.25], ["O", "12i", 0.0133, 0.3714, 0.6392]], "relaxed_in": "r²SCAN", "starting_structure": "a calculated one from the Alexandria database"}, "ground_state": {"method": "r²SCAN", "program": "our DFT code", "energy_above_hull_meV_per_atom": 78, "magnetic_order": "none"}, "notes_on_the_results": {"notes": ["The remaining notes are on the crystal's structure and ground state.", "Without spin–orbit coupling, a wide gap in r²SCAN of an oxide of Bi is typically within about 10% of the measured edge of absorption."]}, "run_times": {"this_property": ["Our DFT code, r²SCAN single point with Bader charges (18 atoms, 196 k-points): 26 s on 4 vCPUs (AMD EPYC)."]}}